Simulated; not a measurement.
{"series": "Ru(PF3)* → Ru* + PF3* on Ru(0001)", "what_changes": "the layer that covers the face", "about": "These values are gathered from the members' own records, and the series may have further members that aren't given here. A pair of members is compared in the methods that have both. The methods disagree on it if two put it in opposite orders, each by more than any stated margin, and it's otherwise too close to tell if one is within that margin. Signs are counted likewise. A percentage is null where the mean size is within the margin. Agreement between methods doesn't show that they're right.", "quantities": [{"quantity": "the top above the reactants, in eV", "methods_and_checks": ["Plane-wave PAW DFT. rev-vdW-DF2 made the structures and vibrations, from starts that learned potentials proposed, and r²SCAN+rVV10, optB88-vdW and RPBE are single points on those structures. optB88-vdW is close kin to rev-vdW-DF2, so their agreement shows little. RPBE has no dispersion, so it binds large fragments too weakly, to the slab and to each other. A star marks what is adsorbed. Energies are electronic, with no zero-point energy unless they say so. PET-MAD ran with D3 dispersion. A covered cell keeps its whole layer, and no barrier to getting through that is counted. Against 15 barriers of small molecules on Ru, Rh, Ir and NiAl, derived from measurements (three are those of functionals that match molecular beams, one of them RPBE), the mean absolute error was 0.41 eV (46% of the mean size) in rev-vdW-DF2, 0.50 (55%) in r²SCAN+rVV10, 0.35 (39%) in optB88-vdW and 0.16 (18%) in RPBE. On average rev-vdW-DF2 put the 7 from the gas 0.56 eV (77%) too low, the 5 splittings on the surface 0.29 eV (31%) too low and the 3 recombinations 0.28 eV (22%) too high. In rev-vdW-DF2, 29 differences between them of over 0.2 eV (0.87 on average) were 58% off, and 86% had the right sign. So rev-vdW-DF2 missed our pass mark (0.2 eV and 25%, with differences under 50% off and 85% right in sign). RPBE met it. Trends between faces are barely tested. No measured case had a halogen, a precursor or a large ligand, or was on Mo or a silicide. That check is of clean faces. Among spectators only two values were checked, water's binding among O on Ru and CO's barrier to burning among O on Rh (with 0.44 of a layer, against the measured 0.5), and the mean absolute error was 0.18 eV (20% of the mean size) in rev-vdW-DF2, 0.33 (37%) in r²SCAN+rVV10, 0.18 (21%) in optB88-vdW and 0.27 (30%) in RPBE. These are too few for a pass."], "members": [{"member": "none", "note": "The Ru–F distance is already 2.56 Å in the minimum before this saddle, which is past what counts as a bond. ", "rev-vdW-DF2": 0.44, "r²SCAN+rVV10": 0.52, "optB88-vdW": 0.46, "RPBE": 0.47}, {"member": "CO*, 6 in the cell, or 5.9 a nm²", "note": "Its own record lists doubts.", "rev-vdW-DF2": 0.32, "r²SCAN+rVV10": 0.26, "optB88-vdW": 0.3, "RPBE": 0.21}, {"member": "P*, 6 in the cell, or 5.9 a nm²", "note": "Its own record lists doubts.", "rev-vdW-DF2": 1.43, "r²SCAN+rVV10": 1.68, "optB88-vdW": 1.35, "RPBE": 1.38}, {"member": "O*, 10 in the cell, or 9.8 a nm²", "note": "Its own record lists doubts.", "rev-vdW-DF2": 1.21, "r²SCAN+rVV10": 0.95, "optB88-vdW": 1.24, "RPBE": 1.49}], "agreement": {"margin": 0.05, "all methods but RPBE": {"on_each_member's_sign": {"agree": 4, "disagree": 0}, "on_each_pair's_order": {"agree": 6, "disagree": 0}}, "all methods": {"on_each_member's_sign": {"agree": 4, "disagree": 0}, "on_each_pair's_order": {"agree": 5, "disagree": 1}}, "r²SCAN+rVV10 against rev-vdW-DF2": {"on_each_member's_sign": {"agree": 4, "disagree": 0}, "on_each_pair's_order": {"agree": 6, "disagree": 0}, "mean_difference": 0.0025, "mean_absolute_difference_as_percent_of_the_mean_size": 19.1, "mean_absolute_difference_in_changes_between_members_as_percent_of_their_mean_size": 40.7}, "optB88-vdW against rev-vdW-DF2": {"on_each_member's_sign": {"agree": 4, "disagree": 0}, "on_each_pair's_order": {"agree": 6, "disagree": 0}, "mean_difference": -0.0125, "mean_absolute_difference_as_percent_of_the_mean_size": 4.4, "mean_absolute_difference_in_changes_between_members_as_percent_of_their_mean_size": 9.0}, "RPBE against rev-vdW-DF2": {"on_each_member's_sign": {"agree": 4, "disagree": 0}, "on_each_pair's_order": {"agree": 5, "disagree": 1}, "mean_difference": 0.0375, "mean_absolute_difference_as_percent_of_the_mean_size": 13.8, "mean_absolute_difference_in_changes_between_members_as_percent_of_their_mean_size": 30.5}}}]}